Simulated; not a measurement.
{"material": "VPt₂ on CdZnTe₂(001)", "family": "metallic compounds on III–V and II–VI semiconductors", "design": {"semiconductor": "CdZnTe2", "face": "(001)", "contact": "VPt2"}, "name": "VPt₂ on CdZnTe₂(001)", "semiconductor": "CdZnTe2", "semiconductor_face": "(001)", "contact": "VPt2", "contact_structure": "relaxed from COD 1538092", "contact_space_group": "Immm", "spin": "none, so any magnetic order is left out", "terminating_element": null, "segregated_element": null, "method": "Periodic cells of alternating semiconductor and contact, each with two interfaces and its own orientation of the contact, which takes the strain. The learned potential PET-MAD chose each cell's endings and arrangement. Our DFT code then relaxed all but the semiconductor's middle in r²SCAN (PAW, 480 eV). A barrier joins r²SCAN's Fermi level to the bulk's HSE06 band edges through the electrostatic potential in that middle, with spin–orbit coupling in the valence edge. It and the interface energy are means of the cell's two interfaces. The interface energy is against the bulk semiconductor and the strained contact, whose strain energy is the learned potential's, at the chemical potentials given, which are in the middle of any range that is left free, and against the pure element for any added atoms. That with no reservoir has each cell at the potentials that favour it least, of those that the two crystals allow with the difference between the two mixed elements held as given. A relaxation has settled once its forces are under 0.12 eV/Å and the next step promises under 0.03 eV, or once they are under 0.35 eV/Å and two steps have gained under 0.03 eV.", "check_against_measurements": {"summary": "This method failed its comparison with measurements on such contacts. Against 47 published barriers of cleanly laid contacts on III–V crystals, nearly all pure metals and two on an antimony-covered face, it was 0.30 eV off (root mean square), and 0.19 eV too low on average. The difference between two contacts on one crystal was 0.22 eV off, which is worse than the 0.17 eV of predicting none, though the difference between two semiconductors under one metal did beat that. These compounds, the ordered alloys and interface energies are unchecked. So these values are this method's, and aren't known to be a real contact's.", "properties": {}}, "notes": ["every interface is clean and at 0 K; the search lets the outer 3 to 4 Å of each crystal mix, which for a reactive metal can take up most or all of the contact, as that may be only 11 Å thick", "the search is short and can miss the lowest arrangement, and the barriers have no image lowering or band bending", "the k-mesh is shifted to leave out the zone's centre, so states at a band's very edge aren't sampled; a negative barrier means that the Fermi level lies in the band, and its size is rough", "VASP supplied the band edges' small steps from the k-mesh to the true extrema, and the spin–orbit shift", "the two mixed elements' chemical potentials differ as the energies of formation of CdTe and ZnTe do, or as nearly as the contact allows", "CdZnTe₂ is an ordered crystal, which stands for the alloy with equal parts", "a parent compound's calculated gap is 0.2 to 0.4 eV too narrow, so this crystal's is probably narrower than the real alloy's", "the comparison with measurements above has no II–VI crystal; in a separate one, electron barriers on ZnS, ZnTe and CdTe were nearly 0.4 eV too low"], "caution": "Some of these results are doubtful; see the notes after them.", "electron_barrier_eV": 0.76, "hole_barrier_eV": 0.72, "hse06_band_gap_eV": 1.48, "interface_energy_J_per_m2": 1.14, "interface_energy_with_no_reservoir_J_per_m2": 1.5, "values_are": "means over the cells", "cells_without_a_result": 0, "barrier_standard_error_eV": 0.09, "barrier_standard_error_is": "from these cells' scatter", "chemical_potentials_against_the_elements_eV": {"Cd": -0.56, "Zn": -0.56, "Te": -0.56, "V": -0.9, "Pt": -0.45}, "cells": [{"contact_face": "(101)", "contact_strains_percent": [1.5, 0.9], "area_angstrom2": 119.8, "formula": "Cd24Pt74Te54V35Zn24", "electron_barrier_eV": 0.96, "hole_barrier_eV": 0.52, "interface_energy_J_per_m2": 1.13, "rough_electron_barriers_at_the_semiconductors_upper_and_lower_faces_from_the_field_in_its_middle_eV": [1.2, 0.72], "k_mesh": [4, 2, 1], "largest_force_eV_per_angstrom": 0.111, "relaxation_settled": true, "thickest_mixed_layer_angstrom": 0.3, "contact_atoms": 109, "contact_atoms_over_3.6_angstrom_from_the_semiconductors": 72, "structure_from_the_learned_potential": {"lattice_angstrom": [[-8.936, 0.0, 0.0], [-4.468, -13.403, 0.0], [1.659, 4.579, 40.037]], "species": ["Pt", "Pt", "Pt", "Pt", "Pt", "Pt", "Pt", "Pt", "Pt", "Pt", "Pt", "Pt", "Pt", "Pt", "V", "V", "V", "V", "V", "V", "V", "Pt", "Pt", "Pt", "Pt", "Pt", "Pt", "Pt", "Te", "Te", "Te", "Te", "Te", "Te", "Cd", "Cd", "Cd", "Cd", "Cd", "Cd", "Te", "Te", "Te", "Te", "Te", "Te", "Zn", "Zn", "Zn", "Zn", "Zn", "Zn", "Te", "Te", "Te", "Te", "Te", "Te", "Cd", "Cd", "Cd", "Cd", "Cd", "Cd", "Te", "Te", "Te", "Te", "Te", "Te", "Zn", "Zn", "Zn", "Zn", "Zn", "Zn", "Te", "Te", "Te", "Te", "Te", "Te", "Cd", "Cd", "Cd", "Cd", "Cd", "Cd", "Te", "Te", "Te", "Te", "Te", "Te", "Zn", "Zn", "Zn", "Zn", "Zn", "Zn", "Te", "Te", "Te", "Te", "Te", "Te", "Cd", "Cd", "Cd", "Cd", "Cd", "Cd", "Te", "Te", "Te", "Te", "Te", "Te", "Zn", "Zn", "Zn", "Te", "Te", "Te", "Te", "Te", "Te", "Zn", "Pt", "Pt", "Pt", "Pt", "Zn", "Zn", "Pt", "Pt", "Pt", "Pt", "Pt", "Pt", "Pt", "V", "V", "V", "V", "V", "V", "V", "Pt", "Pt", "Pt", "Pt", "Pt", "Pt", "Pt", "Pt", "Pt", "Pt", "Pt", "Pt", "Pt", "Pt", "V", "V", "V", "V", "V", "V", "V", "Pt", "Pt", "Pt", "Pt", "Pt", "Pt", "Pt", "Pt", "Pt", "Pt", "Pt", "Pt", "Pt", "Pt", "V", "V", "V", "V", "V", "V", "V", "Pt", "Pt", "Pt", "Pt", "Pt", "Pt", "Pt", "Pt", "Pt", "Pt", "Pt", "Pt", "Pt", "Pt", "V", "V", "V", "V", "V", "V", "V"], "cartesian_positions_angstrom": [[-3.008, -1.242, -16.229], [-7.476, -3.228, -16.228], [-7.527, -7.031, -16.139], [-7.528, -10.847, -16.137], [-3.005, -5.049, -16.07], [-11.94, -12.825, -16.072], [-11.931, -8.937, -16.021], [-5.586, -1.339, -15.349], [-1.116, -3.13, -15.349], [-10.12, -6.952, -15.207], [-5.612, -12.714, -15.228], [-10.122, -10.925, -15.205], [-5.613, -5.162, -15.224], [-5.621, -8.942, -15.157], [-8.398, -8.938, -14.732], [-8.372, -12.807, -14.74], [-8.37, -5.068, -14.742], [-8.281, -1.377, -14.633], [-3.814, -3.091, -14.635], [-3.742, -6.972, -14.522], [-3.743, -10.905, -14.522], [-2.225, -1.413, -13.591], [-6.696, -3.053, -13.59], [-6.932, -6.96, -13.443], [-6.936, -10.918, -13.44], [-1.893, -4.824, -13.326], [-10.834, -8.938, -13.36], [-10.827, -13.065, -13.315], [-4.53, -8.943, -12.683], [-4.535, -4.869, -12.708], [-4.534, -13.013, -12.704], [-8.326, -4.65, -12.209], [-8.324, -13.221, -12.206], [-8.351, -8.936, -12.17], [-11.008, -11.018, -11.468], [-11.01, -6.862, -11.468], [-6.612, -1.714, -11.245], [-2.141, -2.762, -11.256], [-6.685, -6.736, -10.646], [-6.684, -11.129, -10.644], [-4.418, -2.299, -9.408], [-8.892, -2.174, -9.409], [-4.266, -6.735, -9.327], [-4.264, -11.14, -9.326], [-9.097, -6.704, -9.194], [-9.097, -11.167, -9.193], [-8.951, -8.935, -7.776], [-8.93, -4.373, -7.852], [-4.45, -8.938, -7.832], [-4.47, -4.469, -7.861], [-4.462, -0.098, -7.855], [-0.003, -0.004, -7.86], [-11.169, -8.936, -6.376], [-2.234, -4.468, -6.376], [-6.702, -8.936, -6.376], [-6.702, -4.468, -6.376], [-6.702, 0.0, -6.376], [-2.234, 0.0, -6.376], [-11.169, -11.169, -4.653], [-2.234, -6.702, -4.653], [-6.702, -11.169, -4.653], [-6.702, -6.702, -4.653], [-6.702, -2.234, -4.653], [-2.234, -2.234, -4.653], [-8.936, -11.169, -2.929], [-8.936, -6.702, -2.929], [-4.468, -11.169, -2.929], [-4.468, -6.702, -2.929], [-4.468, -2.234, -2.929], [-8.936, -2.234, -2.929], [-8.936, -8.936, -1.464], [-8.936, -4.468, -1.464], [-4.468, -8.936, -1.464], [-4.468, -4.468, -1.464], [-4.468, 0.0, -1.464], [0.0, 0.0, -1.464], [-11.169, -8.936, 0.0], [-2.234, -4.468, 0.0], [-6.702, -8.936, 0.0], [-6.702, -4.468, 0.0], [-6.702, 0.0, 0.0], [-2.234, 0.0, 0.0], [-11.169, -11.169, 1.724], [-2.234, -6.702, 1.724], [-6.702, -11.169, 1.724], [-6.702, -6.702, 1.724], [-6.702, -2.234, 1.724], [-2.234, -2.234, 1.724], [-8.936, -11.169, 3.447], [-8.936, -6.702, 3.447], [-4.468, -11.169, 3.447], [-4.468, -6.702, 3.447], [-4.468, -2.234, 3.447], [-8.936, -2.234, 3.447], [-8.936, -8.936, 4.912], [-8.936, -4.468, 4.912], [-4.468, -8.936, 4.912], [-4.468, -4.468, 4.912], [-4.468, 0.0, 4.912], [0.0, 0.0, 4.912], [-11.169, -8.936, 6.376], [-2.234, -4.468, 6.376], [-6.702, -8.936, 6.376], [-6.702, -4.468, 6.376], [-6.702, 0.0, 6.376], [-2.234, 0.0, 6.376], [-11.128, -11.174, 8.139], [-2.238, -6.719, 8.071], [-6.626, -11.191, 8.21], [-6.689, -6.712, 8.097], [-6.674, -2.225, 8.113], [-2.326, -2.214, 8.087], [-4.448, -6.489, 9.758], [-4.485, -2.401, 9.846], [-8.984, -1.957, 9.797], [-8.956, -6.865, 9.862], [-8.923, -11.073, 9.92], [-4.338, -11.277, 10.055], [-9.132, -4.403, 10.084], [-4.425, -8.812, 10.824], [-4.611, -0.048, 10.917], [-11.168, -8.386, 12.617], [-6.434, -6.22, 12.681], [-2.071, -4.319, 12.694], [-2.223, -0.49, 12.701], [-6.682, -10.076, 12.712], [-6.676, -2.319, 12.788], [-11.199, -12.044, 12.893], [-4.917, -0.395, 13.459], [-4.861, -8.23, 13.494], [-4.887, -12.071, 13.528], [-9.421, -10.15, 13.574], [-4.707, -4.335, 13.714], [-9.192, -6.221, 13.754], [-2.845, -6.338, 14.309], [-2.948, -2.426, 14.367], [-7.555, -8.137, 14.365], [-7.412, -4.343, 14.421], [-12.035, -10.16, 14.418], [-7.552, -11.992, 14.428], [-7.576, -0.527, 14.449], [-1.17, -0.5, 15.38], [-5.643, -10.136, 15.386], [-5.728, -2.376, 15.404], [-10.175, -4.285, 15.398], [-10.139, -12.004, 15.426], [-10.136, -8.275, 15.417], [-5.711, -6.318, 15.441], [-3.916, -4.38, 16.107], [-8.427, -2.481, 16.122], [-3.955, -0.565, 16.125], [-3.937, -8.145, 16.139], [-8.38, -6.247, 16.167], [-8.397, -10.096, 16.162], [-12.878, -12.022, 16.169], [-6.48, -4.345, 17.005], [-10.962, -6.253, 16.96], [-6.515, -8.195, 16.983], [-10.992, -10.092, 17.006], [-6.514, -12.039, 16.992], [-6.52, -0.543, 17.013], [-2.048, -2.44, 16.98], [-9.255, -4.352, 17.912], [-4.778, -6.266, 17.905], [-9.257, -8.171, 17.899], [-4.787, -10.089, 17.912], [-9.256, -12.023, 17.888], [-0.327, -0.543, 17.904], [-4.77, -2.452, 17.918], [-3.061, -4.359, 18.756], [-7.537, -6.257, 18.753], [-3.07, -8.163, 18.75], [-7.545, -10.1, 18.735], [-12.019, -12.022, 18.74], [-3.076, -0.541, 18.751], [-7.549, -2.456, 18.751], [-5.629, -4.356, 19.602], [-10.124, -6.259, 19.578], [-5.646, -8.169, 19.584], [-10.124, -10.095, 19.563], [-5.661, -12.027, 19.559], [-5.643, -0.546, 19.59], [-1.192, -2.453, 19.587], [-8.415, -4.358, 20.456], [-3.926, -6.256, 20.456], [-8.406, -8.171, 20.427], [-3.933, -10.088, 20.428], [-8.401, -12.026, 20.432], [-8.407, -0.543, 20.436], [-3.923, -2.457, 20.463], [-2.222, -4.359, 21.372], [-6.704, -6.252, 21.318], [-11.155, -8.171, 21.333], [-6.695, -10.098, 21.271], [-11.163, -12.02, 21.273], [-2.221, -0.541, 21.337], [-6.706, -2.463, 21.316], [-4.782, -4.36, 22.206], [-9.295, -6.277, 22.17], [-4.783, -8.146, 22.157], [-9.274, -10.103, 22.1], [-4.806, -12.015, 22.1], [-4.784, -0.567, 22.161], [-9.296, -2.44, 22.173], [-7.611, -4.358, 22.971], [-3.06, -6.261, 23.057], [-7.583, -8.183, 22.899], [-12.017, -10.089, 22.938], [-7.547, -12.027, 22.944], [-7.584, -0.531, 22.898], [-3.061, -2.454, 23.055]]}, "structure_relaxed_in_r2scan": {"lattice_angstrom": [[-8.936, 0.0, 0.0], [-4.468, -13.403, 0.0], [1.668, 4.58, 40.021]], "species": ["Pt", "Pt", "Pt", "Pt", "Pt", "Pt", "Pt", "Pt", "Pt", "Pt", "Pt", "Pt", "Pt", "Pt", "V", "V", "V", "V", "V", "V", "V", "Pt", "Pt", "Pt", "Pt", "Pt", "Pt", "Pt", "Te", "Te", "Te", "Te", "Te", "Te", "Cd", "Cd", "Cd", "Cd", "Cd", "Cd", "Te", "Te", "Te", "Te", "Te", "Te", "Zn", "Zn", "Zn", "Zn", "Zn", "Zn", "Te", "Te", "Te", "Te", "Te", "Te", "Cd", "Cd", "Cd", "Cd", "Cd", "Cd", "Te", "Te", "Te", "Te", "Te", "Te", "Zn", "Zn", "Zn", "Zn", "Zn", "Zn", "Te", "Te", "Te", "Te", "Te", "Te", "Cd", "Cd", "Cd", "Cd", "Cd", "Cd", "Te", "Te", "Te", "Te", "Te", "Te", "Zn", "Zn", "Zn", "Zn", "Zn", "Zn", "Te", "Te", "Te", "Te", "Te", "Te", "Cd", "Cd", "Cd", "Cd", "Cd", "Cd", "Te", "Te", "Te", "Te", "Te", "Te", "Zn", "Zn", "Zn", "Te", "Te", "Te", "Te", "Te", "Te", "Zn", "Pt", "Pt", "Pt", "Pt", "Zn", "Zn", "Pt", "Pt", "Pt", "Pt", "Pt", "Pt", "Pt", "V", "V", "V", "V", "V", "V", "V", "Pt", "Pt", "Pt", "Pt", "Pt", "Pt", "Pt", "Pt", "Pt", "Pt", "Pt", "Pt", "Pt", "Pt", "V", "V", "V", "V", "V", "V", "V", "Pt", "Pt", "Pt", "Pt", "Pt", "Pt", "Pt", "Pt", "Pt", "Pt", "Pt", "Pt", "Pt", "Pt", "V", "V", "V", "V", "V", "V", "V", "Pt", "Pt", "Pt", "Pt", "Pt", "Pt", "Pt", "Pt", "Pt", "Pt", "Pt", "Pt", "Pt", "Pt", "V", "V", "V", "V", "V", "V", "V"], "cartesian_positions_angstrom": [[-3.022, -1.246, -16.234], [-7.488, -3.224, -16.235], [-7.519, -7.016, -16.128], [-7.517, -10.849, -16.125], [-3.007, -5.045, -16.097], [-11.944, -12.824, -16.1], [-11.926, -8.93, -16.062], [-5.607, -1.359, -15.338], [-1.137, -3.112, -15.334], [-10.117, -6.96, -15.262], [-5.617, -12.702, -15.22], [-10.118, -10.906, -15.271], [-5.617, -5.174, -15.221], [-5.634, -8.933, -15.132], [-8.398, -8.933, -14.739], [-8.394, -12.817, -14.745], [-8.396, -5.05, -14.741], [-8.262, -1.38, -14.62], [-3.794, -3.089, -14.619], [-3.683, -6.97, -14.53], [-3.687, -10.894, -14.538], [-2.237, -1.382, -13.601], [-6.7, -3.086, -13.599], [-6.992, -6.948, -13.453], [-6.99, -10.923, -13.451], [-1.905, -4.914, -13.429], [-10.81, -8.935, -13.442], [-10.844, -12.955, -13.435], [-4.501, -8.938, -12.7], [-4.548, -4.873, -12.711], [-4.548, -13.006, -12.711], [-8.293, -4.67, -12.195], [-8.288, -13.194, -12.196], [-8.312, -8.935, -12.156], [-11.01, -10.991, -11.476], [-11.011, -6.88, -11.474], [-6.596, -1.699, -11.279], [-2.129, -2.766, -11.282], [-6.681, -6.748, -10.624], [-6.682, -11.125, -10.621], [-4.416, -2.306, -9.422], [-8.884, -2.162, -9.422], [-4.257, -6.735, -9.323], [-4.257, -11.136, -9.324], [-9.112, -6.698, -9.189], [-9.113, -11.171, -9.188], [-8.953, -8.935, -7.773], [-8.931, -4.357, -7.851], [-4.453, -8.936, -7.825], [-4.474, -4.466, -7.854], [-4.463, -0.11, -7.851], [-0.006, -0.002, -7.854], [-11.169, -8.936, -6.376], [-2.234, -4.468, -6.376], [-6.702, -8.936, -6.376], [-6.702, -4.468, -6.376], [-6.702, 0.0, -6.376], [-2.234, 0.0, -6.376], [-11.169, -11.169, -4.653], [-2.234, -6.702, -4.653], [-6.702, -11.169, -4.653], [-6.702, -6.702, -4.653], [-6.702, -2.234, -4.653], [-2.234, -2.234, -4.653], [-8.936, -11.169, -2.929], [-8.936, -6.702, -2.929], [-4.468, -11.169, -2.929], [-4.468, -6.702, -2.929], [-4.468, -2.234, -2.929], [-8.936, -2.234, -2.929], [-8.936, -8.936, -1.464], [-8.936, -4.468, -1.464], [-4.468, -8.936, -1.464], [-4.468, -4.468, -1.464], [-4.468, 0.0, -1.464], [0.0, 0.0, -1.464], [-11.169, -8.936, 0.0], [-2.234, -4.468, 0.0], [-6.702, -8.936, 0.0], [-6.702, -4.468, 0.0], [-6.702, 0.0, 0.0], [-2.234, 0.0, 0.0], [-11.169, -11.169, 1.724], [-2.234, -6.702, 1.724], [-6.702, -11.169, 1.724], [-6.702, -6.702, 1.724], [-6.702, -2.234, 1.724], [-2.234, -2.234, 1.724], [-8.936, -11.169, 3.447], [-8.936, -6.702, 3.447], [-4.468, -11.169, 3.447], [-4.468, -6.702, 3.447], [-4.468, -2.234, 3.447], [-8.936, -2.234, 3.447], [-8.936, -8.936, 4.912], [-8.936, -4.468, 4.912], [-4.468, -8.936, 4.912], [-4.468, -4.468, 4.912], [-4.468, 0.0, 4.912], [0.0, 0.0, 4.912], [-11.169, -8.936, 6.376], [-2.234, -4.468, 6.376], [-6.702, -8.936, 6.376], [-6.702, -4.468, 6.376], [-6.702, 0.0, 6.376], [-2.234, 0.0, 6.376], [-11.146, -11.175, 8.129], [-2.244, -6.722, 8.057], [-6.657, -11.192, 8.198], [-6.676, -6.711, 8.084], [-6.668, -2.223, 8.099], [-2.332, -2.211, 8.08], [-4.443, -6.475, 9.753], [-4.488, -2.398, 9.848], [-8.979, -1.97, 9.775], [-8.955, -6.878, 9.831], [-8.948, -11.095, 9.899], [-4.363, -11.246, 10.02], [-9.098, -4.418, 10.02], [-4.439, -8.794, 10.825], [-4.65, -0.049, 10.93], [-11.188, -8.394, 12.637], [-6.512, -6.273, 12.67], [-2.039, -4.287, 12.73], [-2.228, -0.485, 12.746], [-6.7, -10.075, 12.746], [-6.743, -2.268, 12.784], [-11.191, -12.029, 12.903], [-4.933, -0.422, 13.508], [-4.866, -8.217, 13.557], [-4.881, -12.044, 13.551], [-9.421, -10.151, 13.59], [-4.7, -4.359, 13.747], [-9.181, -6.214, 13.772], [-2.853, -6.331, 14.323], [-2.972, -2.42, 14.392], [-7.57, -8.154, 14.406], [-7.355, -4.338, 14.408], [-12.032, -10.147, 14.457], [-7.57, -11.992, 14.433], [-7.583, -0.523, 14.488], [-1.167, -0.497, 15.421], [-5.622, -10.127, 15.441], [-5.722, -2.36, 15.427], [-10.182, -4.3, 15.438], [-10.126, -12.008, 15.45], [-10.145, -8.274, 15.447], [-5.712, -6.323, 15.479], [-3.894, -4.369, 16.143], [-8.402, -2.506, 16.124], [-3.966, -0.568, 16.156], [-3.933, -8.138, 16.164], [-8.36, -6.223, 16.176], [-8.409, -10.095, 16.193], [-12.893, -12.019, 16.192], [-6.48, -4.338, 17.004], [-10.959, -6.257, 16.982], [-6.519, -8.187, 17.002], [-10.992, -10.092, 17.025], [-6.526, -12.036, 17.003], [-6.528, -0.549, 17.024], [-2.038, -2.443, 16.998], [-9.266, -4.346, 17.875], [-4.791, -6.262, 17.851], [-9.263, -8.158, 17.857], [-4.796, -10.086, 17.896], [-9.27, -12.026, 17.861], [-0.329, -0.551, 17.893], [-4.769, -2.455, 17.875], [-3.055, -4.36, 18.79], [-7.529, -6.248, 18.774], [-3.062, -8.154, 18.773], [-7.542, -10.092, 18.748], [-12.016, -12.024, 18.744], [-3.062, -0.545, 18.772], [-7.541, -2.458, 18.77], [-5.623, -4.357, 19.597], [-10.114, -6.252, 19.568], [-5.639, -8.163, 19.584], [-10.123, -10.087, 19.555], [-5.662, -12.024, 19.55], [-5.641, -0.546, 19.582], [-1.185, -2.457, 19.576], [-8.404, -4.358, 20.455], [-3.922, -6.252, 20.461], [-8.398, -8.167, 20.431], [-3.939, -10.083, 20.417], [-8.402, -12.03, 20.422], [-8.404, -0.548, 20.432], [-3.928, -2.461, 20.451], [-2.216, -4.361, 21.374], [-6.693, -6.254, 21.318], [-11.148, -8.173, 21.338], [-6.688, -10.101, 21.265], [-11.158, -12.014, 21.263], [-2.209, -0.539, 21.339], [-6.7, -2.455, 21.314], [-4.773, -4.353, 22.188], [-9.291, -6.278, 22.131], [-4.775, -8.143, 22.141], [-9.266, -10.103, 22.082], [-4.8, -12.009, 22.08], [-4.774, -0.565, 22.138], [-9.292, -2.437, 22.136], [-7.615, -4.354, 22.971], [-3.048, -6.26, 23.13], [-7.588, -8.186, 22.91], [-12.016, -10.087, 22.967], [-7.552, -12.028, 22.964], [-7.593, -0.522, 22.9], [-3.051, -2.452, 23.121]]}}, {"contact_face": "(011)", "contact_strains_percent": [4.0, -4.1], "area_angstrom2": 99.8, "formula": "Cd20Pt66Te45V32Zn21", "electron_barrier_eV": 0.65, "hole_barrier_eV": 0.83, "interface_energy_J_per_m2": 1.08, "rough_electron_barriers_at_the_semiconductors_upper_and_lower_faces_from_the_field_in_its_middle_eV": [0.73, 0.56], "k_mesh": [4, 2, 1], "largest_force_eV_per_angstrom": 0.061, "relaxation_settled": true, "thickest_mixed_layer_angstrom": 0.0, "contact_atoms": 98, "contact_atoms_over_3.6_angstrom_from_the_semiconductors": 64, "structure_from_the_learned_potential": {"lattice_angstrom": [[4.468, 4.468, 0.0], [-13.403, 8.936, 0.0], [1.63, 0.218, 40.625]], "species": ["Pt", "Pt", "Pt", "Pt", "Pt", "Pt", "Pt", "Pt", "V", "V", "V", "V", "V", "V", "V", "V", "Pt", "Pt", "Pt", "Pt", "Pt", "Pt", "Pt", "Pt", "Te", "Pt", "Te", "Te", "Te", "Te", "Cd", "Cd", "Cd", "Cd", "Cd", "Te", "Te", "Te", "Te", "Te", "Zn", "Zn", "Zn", "Zn", "Zn", "Te", "Te", "Te", "Te", "Te", "Cd", "Cd", "Cd", "Cd", "Cd", "Te", "Te", "Te", "Te", "Te", "Zn", "Zn", "Zn", "Zn", "Zn", "Te", "Te", "Te", "Te", "Te", "Cd", "Cd", "Cd", "Cd", "Cd", "Te", "Te", "Te", "Te", "Te", "Zn", "Zn", "Zn", "Zn", "Zn", "Te", "Te", "Te", "Te", "Te", "Cd", "Cd", "Cd", "Cd", "Cd", "Te", "Te", "Te", "Te", "Te", "Zn", "Zn", "Zn", "Zn", "Zn", "Te", "Te", "Te", "Te", "Te", "Pt", "Zn", "Pt", "Pt", "Pt", "Pt", "Pt", "Pt", "Pt", "Pt", "V", "V", "V", "V", "V", "V", "V", "V", "Pt", "Pt", "Pt", "Pt", "Pt", "Pt", "Pt", "Pt", "Pt", "Pt", "Pt", "Pt", "Pt", "Pt", "Pt", "Pt", "V", "V", "V", "V", "V", "V", "V", "V", "Pt", "Pt", "Pt", "Pt", "Pt", "Pt", "Pt", "Pt", "Pt", "Pt", "Pt", "Pt", "Pt", "Pt", "Pt", "Pt", "V", "V", "V", "V", "V", "V", "V", "V", "Pt", "Pt", "Pt", "Pt", "Pt", "Pt", "Pt", "Pt"], "cartesian_positions_angstrom": [[-1.528, 3.812, -16.115], [-1.536, 6.569, -16.106], [-6.03, 4.875, -16.077], [2.961, 5.487, -16.067], [-10.48, 8.823, -16.048], [-10.433, 11.623, -15.997], [-6.008, 10.515, -15.982], [-6.006, 7.725, -15.926], [-12.962, 8.675, -15.114], [-4.045, 9.26, -15.104], [-4.051, 6.315, -15.072], [0.502, 2.669, -15.009], [-8.446, 7.592, -14.973], [-4.004, 3.53, -15.014], [-8.454, 10.263, -14.97], [0.531, 5.378, -14.986], [-2.303, 7.816, -13.794], [-1.936, 2.355, -13.751], [-11.134, 10.235, -13.729], [-2.148, 5.123, -13.746], [-6.67, 11.784, -13.703], [-6.584, 6.212, -13.7], [2.595, 4.062, -13.546], [-6.443, 9.016, -13.361], [-9.04, 8.854, -12.645], [0.01, 6.667, -12.659], [0.045, 3.984, -12.575], [-4.493, 4.847, -12.551], [-3.979, 9.228, -12.384], [-12.897, 8.801, -12.369], [-11.014, 11.301, -11.171], [-2.328, 6.696, -11.148], [-6.633, 7.226, -11.119], [-6.677, 10.81, -11.116], [-2.16, 1.925, -11.063], [-0.02, 6.674, -9.322], [-8.914, 6.758, -9.323], [-8.9, 11.124, -9.292], [0.065, 2.18, -9.308], [-4.476, 6.768, -9.279], [-8.96, 8.922, -7.808], [-4.474, 4.483, -7.846], [-4.447, 9.005, -7.83], [0.019, -0.026, -7.827], [-0.009, 4.421, -7.845], [-11.169, 8.936, -6.376], [-2.234, 8.936, -6.376], [-6.702, 8.936, -6.376], [2.234, 4.468, -6.376], [-2.234, 4.468, -6.376], [-6.702, 11.169, -4.653], [-2.234, 6.702, -4.653], [-6.702, 6.702, -4.653], [-11.169, 11.169, -4.653], [-2.234, 2.234, -4.653], [-8.936, 6.702, -2.929], [0.0, 6.702, -2.929], [-4.468, 6.702, -2.929], [-8.936, 11.169, -2.929], [0.0, 2.234, -2.929], [-8.936, 8.936, -1.464], [-4.468, 4.468, -1.464], [-4.468, 8.936, -1.464], [0.0, 0.0, -1.464], [0.0, 4.468, -1.464], [-11.169, 8.936, 0.0], [-2.234, 8.936, 0.0], [-6.702, 8.936, 0.0], [2.234, 4.468, 0.0], [-2.234, 4.468, 0.0], [-6.702, 11.169, 1.724], [-2.234, 6.702, 1.724], [-6.702, 6.702, 1.724], [-11.169, 11.169, 1.724], [-2.234, 2.234, 1.724], [-8.936, 6.702, 3.447], [0.0, 6.702, 3.447], [-4.468, 6.702, 3.447], [-8.936, 11.169, 3.447], [0.0, 2.234, 3.447], [-8.936, 8.936, 4.912], [-4.468, 4.468, 4.912], [-4.468, 8.936, 4.912], [0.0, 0.0, 4.912], [0.0, 4.468, 4.912], [-11.169, 8.936, 6.376], [-2.234, 8.936, 6.376], [-6.702, 8.936, 6.376], [2.234, 4.468, 6.376], [-2.234, 4.468, 6.376], [-6.707, 11.163, 8.076], [-2.256, 6.71, 8.098], [-6.644, 6.7, 8.102], [-11.185, 11.182, 8.115], [-2.217, 2.221, 8.089], [-8.928, 6.635, 9.766], [0.001, 6.741, 9.798], [-8.92, 11.11, 9.82], [-0.024, 2.247, 9.861], [-4.446, 6.67, 9.922], [-12.989, 8.859, 11.345], [-0.288, 4.556, 11.353], [-9.15, 8.825, 11.388], [-4.432, 8.901, 11.449], [-4.15, 4.427, 11.473], [2.212, 2.435, 12.715], [-6.915, 6.459, 12.772], [-6.672, 10.611, 12.832], [2.275, 5.807, 12.89], [-2.138, 7.145, 12.958], [-11.065, 8.786, 12.981], [-2.136, 4.07, 13.007], [-0.21, 5.476, 13.887], [-4.465, 9.457, 13.955], [4.257, 4.354, 13.962], [-4.441, 3.936, 13.999], [-8.706, 7.846, 14.057], [-4.588, 6.695, 14.086], [-9.024, 10.532, 14.085], [-0.018, 2.726, 14.111], [-7.086, 12.052, 15.332], [-11.546, 10.234, 15.326], [1.834, 4.272, 15.331], [-2.611, 2.548, 15.36], [-2.628, 5.414, 15.377], [-7.019, 9.348, 15.378], [-2.626, 8.152, 15.401], [-7.013, 6.425, 15.474], [-0.591, 6.863, 16.336], [-5.037, 10.783, 16.386], [-5.065, 8.019, 16.409], [-9.56, 11.887, 16.388], [-0.628, 4.088, 16.378], [-9.526, 9.075, 16.409], [-5.06, 5.167, 16.424], [-0.608, 1.257, 16.397], [-7.45, 10.603, 17.588], [-11.928, 8.91, 17.582], [1.459, 2.767, 17.556], [1.462, 5.564, 17.563], [-2.989, 3.905, 17.604], [-2.981, 6.704, 17.609], [-7.455, 5.028, 17.647], [-7.446, 7.827, 17.624], [-5.479, 6.54, 18.767], [-5.478, 9.328, 18.757], [-9.946, 7.66, 18.755], [-9.958, 10.446, 18.74], [3.449, 4.275, 18.721], [-1.014, 2.606, 18.717], [-1.015, 5.401, 18.739], [-5.475, 3.738, 18.753], [-7.996, 6.392, 19.954], [-7.996, 9.185, 19.942], [-7.991, 11.965, 19.92], [0.946, 1.348, 19.906], [0.945, 4.13, 19.895], [-3.526, 2.457, 19.906], [-3.53, 5.262, 19.941], [-3.531, 8.052, 19.953], [-5.919, 10.649, 21.06], [-10.384, 8.978, 21.048], [-10.377, 11.768, 21.042], [-1.443, 1.145, 21.022], [-1.443, 3.934, 21.024], [-1.44, 6.728, 21.045], [-5.917, 5.059, 21.058], [-5.919, 7.866, 21.07], [-3.969, 6.598, 22.234], [-3.959, 9.398, 22.233], [-8.42, 7.718, 22.229], [-8.41, 10.52, 22.234], [-12.875, 8.841, 22.208], [0.529, 2.675, 22.204], [0.531, 5.443, 22.183], [-3.956, 3.773, 22.202], [-6.458, 6.432, 23.383], [-6.432, 9.22, 23.429], [-10.913, 7.543, 23.372], [-10.891, 10.361, 23.379], [2.526, 4.198, 23.385], [-1.976, 2.504, 23.347], [-2.01, 5.285, 23.359], [-2.023, 8.073, 23.376]]}, "structure_relaxed_in_r2scan": {"lattice_angstrom": [[4.468, 4.468, 0.0], [-13.403, 8.936, 0.0], [1.657, 0.196, 40.643]], "species": ["Pt", "Pt", "Pt", "Pt", "Pt", "Pt", "Pt", "Pt", "V", "V", "V", "V", "V", "V", "V", "V", "Pt", "Pt", "Pt", "Pt", "Pt", "Pt", "Pt", "Pt", "Te", "Pt", "Te", "Te", "Te", "Te", "Cd", "Cd", "Cd", "Cd", "Cd", "Te", "Te", "Te", "Te", "Te", "Zn", "Zn", "Zn", "Zn", "Zn", "Te", "Te", "Te", "Te", "Te", "Cd", "Cd", "Cd", "Cd", "Cd", "Te", "Te", "Te", "Te", "Te", "Zn", "Zn", "Zn", "Zn", "Zn", "Te", "Te", "Te", "Te", "Te", "Cd", "Cd", "Cd", "Cd", "Cd", "Te", "Te", "Te", "Te", "Te", "Zn", "Zn", "Zn", "Zn", "Zn", "Te", "Te", "Te", "Te", "Te", "Cd", "Cd", "Cd", "Cd", "Cd", "Te", "Te", "Te", "Te", "Te", "Zn", "Zn", "Zn", "Zn", "Zn", "Te", "Te", "Te", "Te", "Te", "Pt", "Zn", "Pt", "Pt", "Pt", "Pt", "Pt", "Pt", "Pt", "Pt", "V", "V", "V", "V", "V", "V", "V", "V", "Pt", "Pt", "Pt", "Pt", "Pt", "Pt", "Pt", "Pt", "Pt", "Pt", "Pt", "Pt", "Pt", "Pt", "Pt", "Pt", "V", "V", "V", "V", "V", "V", "V", "V", "Pt", "Pt", "Pt", "Pt", "Pt", "Pt", "Pt", "Pt", "Pt", "Pt", "Pt", "Pt", "Pt", "Pt", "Pt", "Pt", "V", "V", "V", "V", "V", "V", "V", "V", "Pt", "Pt", "Pt", "Pt", "Pt", "Pt", "Pt", "Pt"], "cartesian_positions_angstrom": [[-1.541, 3.807, -16.116], [-1.548, 6.562, -16.113], [-6.038, 4.87, -16.108], [2.954, 5.481, -16.058], [-10.484, 8.828, -16.094], [-10.44, 11.638, -16.027], [-6.012, 10.521, -16.007], [-6.017, 7.742, -15.95], [-12.952, 8.669, -15.127], [-4.05, 9.232, -15.135], [-4.057, 6.308, -15.072], [0.512, 2.67, -15.024], [-8.459, 7.64, -14.981], [-4.003, 3.536, -15.015], [-8.449, 10.243, -14.983], [0.528, 5.384, -14.992], [-2.298, 7.828, -13.807], [-1.935, 2.352, -13.746], [-11.089, 10.236, -13.762], [-2.156, 5.112, -13.752], [-6.651, 11.773, -13.724], [-6.601, 6.233, -13.74], [2.581, 4.068, -13.584], [-6.456, 9.013, -13.39], [-9.024, 8.865, -12.618], [0.026, 6.653, -12.667], [0.048, 3.962, -12.595], [-4.514, 4.828, -12.564], [-3.983, 9.237, -12.397], [-12.888, 8.819, -12.398], [-10.998, 11.325, -11.195], [-2.321, 6.678, -11.179], [-6.611, 7.232, -11.133], [-6.675, 10.82, -11.121], [-2.182, 1.964, -11.05], [-0.033, 6.664, -9.303], [-8.903, 6.754, -9.311], [-8.898, 11.128, -9.281], [0.069, 2.176, -9.304], [-4.458, 6.766, -9.277], [-8.962, 8.92, -7.811], [-4.474, 4.475, -7.85], [-4.449, 9.007, -7.831], [0.014, -0.027, -7.827], [-0.012, 4.415, -7.842], [-11.169, 8.936, -6.376], [-2.234, 8.936, -6.376], [-6.702, 8.936, -6.376], [2.234, 4.468, -6.376], [-2.234, 4.468, -6.376], [-6.702, 11.169, -4.653], [-2.234, 6.702, -4.653], [-6.702, 6.702, -4.653], [-11.169, 11.169, -4.653], [-2.234, 2.234, -4.653], [-8.936, 6.702, -2.929], [0.0, 6.702, -2.929], [-4.468, 6.702, -2.929], [-8.936, 11.169, -2.929], [0.0, 2.234, -2.929], [-8.936, 8.936, -1.464], [-4.468, 4.468, -1.464], [-4.468, 8.936, -1.464], [0.0, 0.0, -1.464], [0.0, 4.468, -1.464], [-11.169, 8.936, 0.0], [-2.234, 8.936, 0.0], [-6.702, 8.936, 0.0], [2.234, 4.468, 0.0], [-2.234, 4.468, 0.0], [-6.702, 11.169, 1.724], [-2.234, 6.702, 1.724], [-6.702, 6.702, 1.724], [-11.169, 11.169, 1.724], [-2.234, 2.234, 1.724], [-8.936, 6.702, 3.447], [0.0, 6.702, 3.447], [-4.468, 6.702, 3.447], [-8.936, 11.169, 3.447], [0.0, 2.234, 3.447], [-8.936, 8.936, 4.912], [-4.468, 4.468, 4.912], [-4.468, 8.936, 4.912], [0.0, 0.0, 4.912], [0.0, 4.468, 4.912], [-11.169, 8.936, 6.376], [-2.234, 8.936, 6.376], [-6.702, 8.936, 6.376], [2.234, 4.468, 6.376], [-2.234, 4.468, 6.376], [-6.723, 11.168, 8.081], [-2.264, 6.712, 8.103], [-6.647, 6.701, 8.107], [-11.186, 11.183, 8.12], [-2.219, 2.223, 8.093], [-8.933, 6.64, 9.753], [-0.005, 6.743, 9.786], [-8.927, 11.101, 9.824], [-0.022, 2.258, 9.859], [-4.452, 6.68, 9.932], [-12.992, 8.852, 11.358], [-0.289, 4.564, 11.361], [-9.12, 8.798, 11.424], [-4.436, 8.916, 11.458], [-4.156, 4.411, 11.487], [2.219, 2.407, 12.693], [-6.897, 6.413, 12.759], [-6.7, 10.602, 12.827], [2.275, 5.818, 12.869], [-2.136, 7.126, 12.937], [-11.086, 8.769, 12.996], [-2.155, 4.065, 13.028], [-0.202, 5.459, 13.872], [-4.493, 9.458, 13.969], [4.233, 4.369, 13.986], [-4.487, 3.964, 14.015], [-8.676, 7.877, 13.988], [-4.565, 6.715, 14.127], [-9.037, 10.562, 14.11], [-0.0, 2.735, 14.111], [-7.11, 12.04, 15.333], [-11.565, 10.246, 15.338], [1.82, 4.319, 15.337], [-2.618, 2.524, 15.339], [-2.637, 5.42, 15.391], [-7.03, 9.341, 15.383], [-2.628, 8.166, 15.381], [-7.023, 6.468, 15.445], [-0.599, 6.867, 16.33], [-5.05, 10.811, 16.386], [-5.062, 8.037, 16.428], [-9.557, 11.91, 16.401], [-0.632, 4.089, 16.384], [-9.533, 9.087, 16.384], [-5.071, 5.193, 16.43], [-0.611, 1.286, 16.413], [-7.454, 10.594, 17.588], [-11.928, 8.907, 17.574], [1.462, 2.778, 17.56], [1.457, 5.568, 17.564], [-3.001, 3.917, 17.586], [-2.969, 6.717, 17.61], [-7.463, 5.029, 17.624], [-7.46, 7.819, 17.614], [-5.48, 6.527, 18.772], [-5.486, 9.311, 18.756], [-9.948, 7.676, 18.76], [-9.959, 10.447, 18.742], [3.44, 4.27, 18.729], [-1.018, 2.617, 18.725], [-1.017, 5.396, 18.74], [-5.475, 3.744, 18.76], [-7.992, 6.385, 19.938], [-7.99, 9.178, 19.932], [-7.987, 11.963, 19.916], [0.949, 1.346, 19.901], [0.951, 4.135, 19.894], [-3.519, 2.461, 19.903], [-3.518, 5.257, 19.938], [-3.519, 8.055, 19.944], [-5.919, 10.644, 21.056], [-10.381, 8.971, 21.059], [-10.381, 11.76, 21.047], [-1.443, 1.142, 21.032], [-1.439, 3.927, 21.041], [-1.437, 6.721, 21.051], [-5.908, 5.059, 21.067], [-5.917, 7.857, 21.064], [-3.959, 6.602, 22.238], [-3.954, 9.398, 22.239], [-8.411, 7.683, 22.226], [-8.402, 10.513, 22.232], [-12.868, 8.849, 22.219], [0.537, 2.661, 22.213], [0.532, 5.418, 22.19], [-3.947, 3.763, 22.216], [-6.432, 6.431, 23.406], [-6.419, 9.212, 23.408], [-10.896, 7.532, 23.375], [-10.878, 10.352, 23.389], [2.532, 4.185, 23.391], [-1.958, 2.489, 23.361], [-1.989, 5.282, 23.366], [-2.006, 8.063, 23.378]]}}, {"contact_face": "(013)", "contact_strains_percent": [3.9, -0.0], "area_angstrom2": 99.8, "formula": "Cd20Pt60Te45V30Zn20", "electron_barrier_eV": 0.85, "hole_barrier_eV": 0.63, "interface_energy_J_per_m2": 1.24, "depth_of_the_deepest_atom_whose_bonding_differs_from_the_bulks_angstrom": 3.5, "k_mesh": [4, 4, 1], "largest_force_eV_per_angstrom": 0.101, "relaxation_settled": true, "thickest_mixed_layer_angstrom": 0.0, "contact_atoms": 90, "contact_atoms_over_3.6_angstrom_from_the_semiconductors": 60, "structure_from_the_learned_potential": {"lattice_angstrom": [[4.468, 8.936, 0.0], [-8.936, 4.468, 0.0], [-0.308, 1.61, 40.16]], "species": ["V", "Pt", "Pt", "Pt", "Pt", "V", "V", "Pt", "Pt", "V", "Pt", "Pt", "Pt", "V", "Pt", "V", "V", "V", "V", "Pt", "V", "Pt", "Pt", "Pt", "Pt", "Pt", "Pt", "Pt", "Pt", "Pt", "Te", "Te", "Te", "Te", "Te", "Cd", "Cd", "Cd", "Cd", "Cd", "Te", "Te", "Te", "Te", "Te", "Zn", "Zn", "Zn", "Zn", "Zn", "Te", "Te", "Te", "Te", "Te", "Cd", "Cd", "Cd", "Cd", "Cd", "Te", "Te", "Te", "Te", "Te", "Zn", "Zn", "Zn", "Zn", "Zn", "Te", "Te", "Te", "Te", "Te", "Cd", "Cd", "Cd", "Cd", "Cd", "Te", "Te", "Te", "Te", "Te", "Zn", "Zn", "Zn", "Zn", "Zn", "Te", "Te", "Te", "Te", "Te", "Cd", "Cd", "Cd", "Cd", "Cd", "Te", "Te", "Te", "Te", "Te", "Zn", "Zn", "Zn", "Te", "Te", "Te", "Te", "Zn", "Zn", "Te", "Pt", "Pt", "Pt", "Pt", "Pt", "Pt", "Pt", "Pt", "Pt", "V", "Pt", "V", "V", "V", "V", "Pt", "Pt", "Pt", "Pt", "Pt", "Pt", "V", "Pt", "V", "V", "V", "Pt", "Pt", "Pt", "V", "Pt", "Pt", "Pt", "Pt", "Pt", "V", "V", "V", "V", "V", "Pt", "Pt", "Pt", "Pt", "Pt", "Pt", "Pt", "Pt", "Pt", "Pt", "V", "V", "V", "V", "V", "Pt", "Pt", "Pt", "Pt", "Pt"], "cartesian_positions_angstrom": [[-0.483, 8.947, -16.696], [-1.032, 6.342, -16.705], [-2.536, 10.681, -16.647], [1.657, 7.213, -16.693], [-1.604, 3.552, -16.638], [2.228, 9.878, -16.658], [-3.168, 8.011, -16.642], [-4.312, 2.646, -16.614], [-4.646, 12.568, -16.65], [0.477, 1.822, -16.616], [1.098, 4.461, -16.591], [-6.429, 4.51, -16.614], [-3.731, 5.373, -16.601], [-5.766, 7.154, -16.56], [-5.18, 9.762, -16.54], [-2.013, 5.188, -14.658], [0.557, 6.111, -14.614], [-3.117, 12.246, -14.583], [3.16, 6.964, -14.57], [1.086, 8.73, -14.556], [-5.019, 4.163, -14.455], [-1.546, 7.725, -14.465], [-6.949, 6.048, -14.43], [-0.689, 0.657, -14.456], [-4.228, 6.82, -14.379], [-0.944, 10.58, -14.343], [-0.133, 3.446, -14.327], [-3.66, 9.739, -14.219], [-2.799, 2.62, -14.246], [-6.31, 8.863, -14.079], [-3.228, 4.639, -12.42], [2.379, 8.314, -12.304], [-6.841, 4.281, -12.291], [0.692, 4.927, -12.298], [-1.91, 9.16, -12.276], [-5.757, 7.116, -11.994], [-1.011, 2.135, -12.001], [-5.048, 10.272, -11.929], [-2.134, 6.792, -10.466], [-2.057, 11.306, -10.099], [0.196, 2.265, -9.461], [-4.664, 6.729, -9.36], [-4.643, 11.098, -9.248], [0.288, 6.741, -9.244], [-3.987, 2.222, -9.286], [-4.462, 4.381, -7.838], [-4.482, 8.884, -7.784], [-0.046, 0.186, -7.89], [-0.017, 4.442, -7.919], [0.014, 8.966, -7.831], [-6.702, 4.468, -6.376], [2.234, 4.468, -6.376], [2.234, 8.936, -6.376], [-2.234, 4.468, -6.376], [-2.234, 8.936, -6.376], [-2.234, 11.169, -4.653], [-6.702, 6.702, -4.653], [2.234, 6.702, -4.653], [-2.234, 2.234, -4.653], [-2.234, 6.702, -4.653], [0.0, 11.169, -2.929], [-4.468, 6.702, -2.929], [-4.468, 11.169, -2.929], [0.0, 2.234, -2.929], [0.0, 6.702, -2.929], [-4.468, 4.468, -1.464], [-4.468, 8.936, -1.464], [0.0, 0.0, -1.464], [0.0, 4.468, -1.464], [0.0, 8.936, -1.464], [-6.702, 4.468, 0.0], [2.234, 4.468, 0.0], [2.234, 8.936, 0.0], [-2.234, 4.468, 0.0], [-2.234, 8.936, 0.0], [-2.234, 11.169, 1.724], [-6.702, 6.702, 1.724], [2.234, 6.702, 1.724], [-2.234, 2.234, 1.724], [-2.234, 6.702, 1.724], [0.0, 11.169, 3.447], [-4.468, 6.702, 3.447], [-4.468, 11.169, 3.447], [0.0, 2.234, 3.447], [0.0, 6.702, 3.447], [-4.468, 4.468, 4.912], [-4.468, 8.936, 4.912], [0.0, 0.0, 4.912], [0.0, 4.468, 4.912], [0.0, 8.936, 4.912], [-6.702, 4.468, 6.376], [2.234, 4.468, 6.376], [2.234, 8.936, 6.376], [-2.234, 4.468, 6.376], [-2.234, 8.936, 6.376], [-2.186, 11.193, 8.111], [-6.736, 6.723, 8.151], [2.181, 6.707, 8.079], [-2.196, 2.298, 8.165], [-2.142, 6.699, 8.053], [-4.399, 6.193, 9.66], [0.022, 6.376, 9.774], [-0.024, 2.067, 9.876], [-4.457, 11.059, 9.885], [-4.531, 2.307, 10.02], [-4.237, 8.581, 10.367], [-0.011, 8.747, 10.649], [0.156, 2.966, 12.343], [-2.075, 8.621, 12.417], [-1.947, 4.879, 12.527], [-7.608, 4.767, 12.54], [-5.896, 8.087, 12.547], [-5.233, 2.905, 12.562], [-4.154, 10.938, 12.554], [1.803, 8.527, 12.603], [-2.171, 10.45, 14.373], [-1.311, 3.138, 14.459], [1.328, 4.071, 14.489], [-4.867, 9.521, 14.54], [-6.029, 4.32, 14.64], [-3.946, 2.365, 14.623], [-3.406, 5.217, 14.663], [-0.738, 6.033, 14.655], [-4.336, 12.333, 14.668], [-0.128, 8.698, 14.661], [1.933, 6.868, 14.716], [-2.81, 7.785, 14.796], [0.757, 1.536, 14.838], [2.518, 9.616, 14.831], [-5.417, 6.881, 14.837], [-1.212, 7.531, 16.828], [-3.345, 9.399, 16.805], [1.433, 8.45, 16.852], [-6.594, 5.729, 16.884], [-0.705, 10.276, 16.827], [-0.33, 0.382, 16.88], [-2.723, 12.031, 16.847], [0.232, 3.17, 16.857], [-5.419, 11.145, 16.85], [-4.511, 3.972, 16.873], [0.853, 5.786, 16.866], [-3.897, 6.613, 16.906], [-6.017, 8.483, 16.859], [-2.415, 2.265, 16.901], [-1.832, 4.899, 16.896], [-5.633, 2.846, 19.009], [-2.942, 3.758, 19.047], [-3.848, 10.888, 19.0], [-0.256, 4.644, 19.051], [2.417, 5.532, 19.028], [-7.12, 7.374, 19.078], [-4.459, 8.264, 19.065], [-0.851, 2.019, 19.084], [-1.796, 9.146, 19.053], [0.894, 10.05, 19.041], [0.318, 7.375, 19.143], [2.984, 8.264, 19.152], [-2.345, 6.481, 19.159], [-7.733, 4.679, 19.181], [-5.051, 5.576, 19.183], [-0.225, 8.996, 21.192], [2.457, 9.891, 21.198], [-2.925, 8.071, 21.231], [0.684, 1.828, 21.238], [-5.578, 7.177, 21.255], [-6.193, 4.503, 21.333], [-3.485, 5.405, 21.318], [-4.427, 12.543, 21.326], [-0.781, 6.294, 21.318], [1.866, 7.193, 21.319], [1.269, 4.559, 21.391], [-5.013, 9.926, 21.377], [-1.415, 3.661, 21.37], [-2.347, 10.806, 21.337], [-4.121, 2.783, 21.36]]}, "structure_relaxed_in_r2scan": {"lattice_angstrom": [[4.468, 8.936, 0.0], [-8.936, 4.468, 0.0], [-0.29, 1.563, 40.214]], "species": ["V", "Pt", "Pt", "Pt", "Pt", "V", "V", "Pt", "Pt", "V", "Pt", "Pt", "Pt", "V", "Pt", "V", "V", "V", "V", "Pt", "V", "Pt", "Pt", "Pt", "Pt", "Pt", "Pt", "Pt", "Pt", "Pt", "Te", "Te", "Te", "Te", "Te", "Cd", "Cd", "Cd", "Cd", "Cd", "Te", "Te", "Te", "Te", "Te", "Zn", "Zn", "Zn", "Zn", "Zn", "Te", "Te", "Te", "Te", "Te", "Cd", "Cd", "Cd", "Cd", "Cd", "Te", "Te", "Te", "Te", "Te", "Zn", "Zn", "Zn", "Zn", "Zn", "Te", "Te", "Te", "Te", "Te", "Cd", "Cd", "Cd", "Cd", "Cd", "Te", "Te", "Te", "Te", "Te", "Zn", "Zn", "Zn", "Zn", "Zn", "Te", "Te", "Te", "Te", "Te", "Cd", "Cd", "Cd", "Cd", "Cd", "Te", "Te", "Te", "Te", "Te", "Zn", "Zn", "Zn", "Te", "Te", "Te", "Te", "Zn", "Zn", "Te", "Pt", "Pt", "Pt", "Pt", "Pt", "Pt", "Pt", "Pt", "Pt", "V", "Pt", "V", "V", "V", "V", "Pt", "Pt", "Pt", "Pt", "Pt", "Pt", "V", "Pt", "V", "V", "V", "Pt", "Pt", "Pt", "V", "Pt", "Pt", "Pt", "Pt", "Pt", "V", "V", "V", "V", "V", "Pt", "Pt", "Pt", "Pt", "Pt", "Pt", "Pt", "Pt", "Pt", "Pt", "V", "V", "V", "V", "V", "Pt", "Pt", "Pt", "Pt", "Pt"], "cartesian_positions_angstrom": [[-0.45, 9.007, -16.693], [-1.046, 6.352, -16.715], [-2.538, 10.71, -16.689], [1.652, 7.219, -16.714], [-1.627, 3.61, -16.67], [2.209, 9.905, -16.656], [-3.139, 8.068, -16.696], [-4.33, 2.694, -16.645], [-4.652, 12.586, -16.681], [0.434, 1.854, -16.63], [1.071, 4.498, -16.643], [-6.43, 4.538, -16.653], [-3.744, 5.425, -16.665], [-5.824, 7.184, -16.64], [-5.187, 9.798, -16.575], [-2.158, 5.203, -14.634], [0.528, 6.124, -14.659], [-3.096, 12.301, -14.642], [3.191, 6.982, -14.592], [1.09, 8.7, -14.551], [-4.867, 4.268, -14.493], [-1.556, 7.751, -14.5], [-6.913, 6.066, -14.469], [-0.674, 0.665, -14.482], [-4.246, 6.927, -14.49], [-0.952, 10.609, -14.373], [-0.115, 3.476, -14.385], [-3.674, 9.764, -14.263], [-2.796, 2.587, -14.324], [-6.335, 8.903, -14.111], [-3.168, 4.498, -12.348], [2.468, 8.391, -12.33], [-6.72, 4.242, -12.352], [0.678, 4.984, -12.324], [-1.925, 9.141, -12.316], [-5.689, 7.111, -12.051], [-0.903, 2.194, -12.041], [-5.025, 10.282, -11.961], [-2.145, 6.741, -10.483], [-2.049, 11.319, -10.054], [0.238, 2.271, -9.459], [-4.672, 6.713, -9.369], [-4.644, 11.086, -9.269], [0.279, 6.752, -9.254], [-3.974, 2.195, -9.283], [-4.458, 4.347, -7.831], [-4.477, 8.872, -7.795], [-0.048, 0.203, -7.878], [-0.021, 4.463, -7.925], [-0.002, 8.964, -7.826], [-6.702, 4.468, -6.376], [2.234, 4.468, -6.376], [2.234, 8.936, -6.376], [-2.234, 4.468, -6.376], [-2.234, 8.936, -6.376], [-2.234, 11.169, -4.653], [-6.702, 6.702, -4.653], [2.234, 6.702, -4.653], [-2.234, 2.234, -4.653], [-2.234, 6.702, -4.653], [0.0, 11.169, -2.929], [-4.468, 6.702, -2.929], [-4.468, 11.169, -2.929], [0.0, 2.234, -2.929], [0.0, 6.702, -2.929], [-4.468, 4.468, -1.464], [-4.468, 8.936, -1.464], [0.0, 0.0, -1.464], [0.0, 4.468, -1.464], [0.0, 8.936, -1.464], [-6.702, 4.468, 0.0], [2.234, 4.468, 0.0], [2.234, 8.936, 0.0], [-2.234, 4.468, 0.0], [-2.234, 8.936, 0.0], [-2.234, 11.169, 1.724], [-6.702, 6.702, 1.724], [2.234, 6.702, 1.724], [-2.234, 2.234, 1.724], [-2.234, 6.702, 1.724], [0.0, 11.169, 3.447], [-4.468, 6.702, 3.447], [-4.468, 11.169, 3.447], [0.0, 2.234, 3.447], [0.0, 6.702, 3.447], [-4.468, 4.468, 4.912], [-4.468, 8.936, 4.912], [0.0, 0.0, 4.912], [0.0, 4.468, 4.912], [0.0, 8.936, 4.912], [-6.702, 4.468, 6.376], [2.234, 4.468, 6.376], [2.234, 8.936, 6.376], [-2.234, 4.468, 6.376], [-2.234, 8.936, 6.376], [-2.194, 11.191, 8.122], [-6.716, 6.729, 8.152], [2.156, 6.705, 8.063], [-2.187, 2.292, 8.159], [-2.161, 6.699, 8.048], [-4.401, 6.213, 9.672], [0.011, 6.37, 9.758], [-0.015, 2.088, 9.875], [-4.483, 11.077, 9.869], [-4.519, 2.314, 10.011], [-4.188, 8.606, 10.36], [-0.037, 8.747, 10.621], [0.081, 2.906, 12.373], [-2.091, 8.651, 12.4], [-1.957, 4.922, 12.547], [-7.592, 4.707, 12.55], [-5.921, 8.107, 12.539], [-5.226, 2.914, 12.562], [-4.202, 10.928, 12.557], [1.782, 8.546, 12.592], [-2.158, 10.418, 14.416], [-1.337, 3.133, 14.48], [1.317, 4.055, 14.486], [-4.868, 9.502, 14.557], [-6.031, 4.305, 14.674], [-3.939, 2.353, 14.605], [-3.415, 5.212, 14.689], [-0.758, 6.015, 14.692], [-4.332, 12.334, 14.689], [-0.093, 8.68, 14.699], [1.934, 6.887, 14.726], [-2.776, 7.78, 14.813], [0.742, 1.531, 14.835], [2.496, 9.593, 14.835], [-5.441, 6.879, 14.832], [-1.211, 7.526, 16.85], [-3.335, 9.369, 16.83], [1.444, 8.454, 16.876], [-6.605, 5.732, 16.883], [-0.696, 10.266, 16.84], [-0.332, 0.385, 16.886], [-2.734, 12.013, 16.857], [0.246, 3.153, 16.865], [-5.394, 11.131, 16.844], [-4.496, 3.957, 16.865], [0.858, 5.767, 16.868], [-3.916, 6.635, 16.903], [-6.012, 8.473, 16.865], [-2.408, 2.272, 16.907], [-1.839, 4.903, 16.922], [-5.632, 2.84, 19.024], [-2.946, 3.759, 19.064], [-3.836, 10.873, 19.018], [-0.256, 4.632, 19.058], [2.423, 5.521, 19.04], [-7.128, 7.349, 19.07], [-4.445, 8.238, 19.065], [-0.878, 1.995, 19.087], [-1.752, 9.137, 19.051], [0.912, 10.034, 19.053], [0.331, 7.358, 19.159], [2.996, 8.247, 19.17], [-2.344, 6.467, 19.162], [-7.732, 4.669, 19.179], [-5.058, 5.569, 19.186], [-0.21, 8.978, 21.222], [2.466, 9.874, 21.231], [-2.915, 8.066, 21.243], [0.687, 1.817, 21.254], [-5.585, 7.186, 21.261], [-6.187, 4.513, 21.368], [-3.493, 5.404, 21.346], [-4.397, 12.55, 21.366], [-0.804, 6.292, 21.35], [1.863, 7.188, 21.355], [1.264, 4.548, 21.392], [-5.008, 9.922, 21.39], [-1.414, 3.649, 21.389], [-2.329, 10.779, 21.353], [-4.114, 2.771, 21.378]]}}, {"contact_face": "(101)", "contact_strains_percent": [1.5, -5.8], "area_angstrom2": 79.8, "formula": "Cd16Pt50Te33V20Zn20", "electron_barrier_eV": 0.59, "hole_barrier_eV": 0.89, "interface_energy_J_per_m2": 1.12, "rough_electron_barriers_at_the_semiconductors_upper_and_lower_faces_from_the_field_in_its_middle_eV": [0.44, 0.73], "k_mesh": [4, 4, 1], "largest_force_eV_per_angstrom": 0.102, "relaxation_settled": true, "thickest_mixed_layer_angstrom": 0.0, "contact_atoms": 70, "contact_atoms_over_3.6_angstrom_from_the_semiconductors": 41, "structure_from_the_learned_potential": {"lattice_angstrom": [[-8.936, 0.0, 0.0], [-4.468, -8.936, 0.0], [3.075, 2.666, 39.341]], "species": ["Pt", "Pt", "Pt", "Pt", "Pt", "V", "V", "V", "V", "V", "Pt", "Pt", "Pt", "Pt", "Pt", "Pt", "Pt", "Pt", "Pt", "Pt", "Zn", "Zn", "Te", "Zn", "Zn", "Te", "Te", "Te", "Te", "Cd", "Cd", "Cd", "Cd", "Te", "Te", "Te", "Te", "Zn", "Zn", "Zn", "Zn", "Te", "Te", "Te", "Te", "Cd", "Cd", "Cd", "Cd", "Te", "Te", "Te", "Te", "Zn", "Zn", "Zn", "Zn", "Te", "Te", "Te", "Te", "Cd", "Cd", "Cd", "Cd", "Te", "Te", "Te", "Te", "Zn", "Zn", "Zn", "Zn", "Te", "Te", "Te", "Te", "Cd", "Cd", "Cd", "Cd", "Te", "Te", "Te", "Te", "Zn", "Zn", "Zn", "Zn", "Pt", "Pt", "Pt", "Pt", "Pt", "Pt", "Pt", "Pt", "Pt", "Pt", "V", "V", "V", "V", "V", "Pt", "Pt", "Pt", "Pt", "Pt", "Pt", "Pt", "Pt", "Pt", "Pt", "V", "V", "V", "V", "V", "Pt", "Pt", "Pt", "Pt", "Pt", "Pt", "Pt", "Pt", "Pt", "Pt", "V", "V", "V", "V", "V", "Pt", "Pt", "Pt", "Pt", "Pt"], "cartesian_positions_angstrom": [[-6.939, -2.252, -18.187], [-11.394, -7.614, -18.125], [-6.92, -5.782, -18.124], [-2.468, -4.027, -18.088], [-2.472, -0.46, -18.088], [-9.73, -2.242, -17.21], [-9.704, -5.841, -17.189], [-5.239, -7.567, -17.208], [-5.202, -4.023, -17.135], [-5.206, -0.462, -17.162], [-7.938, -4.027, -16.358], [-7.938, -0.454, -16.372], [-3.49, -5.816, -16.334], [-7.958, -7.593, -16.346], [-3.425, -2.244, -16.224], [-5.984, -2.236, -15.446], [-10.482, -7.573, -15.324], [-6.014, -5.858, -15.318], [-10.493, -4.168, -15.292], [-1.563, -0.309, -15.302], [-8.629, -5.843, -14.563], [-4.16, -7.586, -14.57], [-8.78, -2.236, -14.531], [-4.301, -0.436, -14.515], [-4.312, -4.049, -14.498], [-6.77, -4.72, -12.823], [-11.236, -8.683, -12.824], [-2.415, -0.038, -12.714], [-2.419, -4.423, -12.705], [-6.708, -2.232, -11.269], [-2.208, -2.226, -10.992], [-6.645, -6.758, -10.94], [-11.115, -6.64, -10.944], [-4.532, -2.234, -9.371], [-8.869, -2.234, -9.355], [-4.432, -6.709, -9.245], [-8.901, -6.697, -9.248], [-8.925, -4.442, -7.833], [-4.478, -4.437, -7.842], [-4.479, -0.032, -7.842], [0.01, -0.029, -7.832], [-2.234, -4.468, -6.376], [-6.702, -4.468, -6.376], [-6.702, 0.0, -6.376], [-2.234, 0.0, -6.376], [-11.169, -6.702, -4.653], [-6.702, -6.702, -4.653], [-6.702, -2.234, -4.653], [-2.234, -2.234, -4.653], [-8.936, -6.702, -2.929], [-4.468, -6.702, -2.929], [-4.468, -2.234, -2.929], [-8.936, -2.234, -2.929], [-8.936, -4.468, -1.464], [-4.468, -4.468, -1.464], [-4.468, 0.0, -1.464], [0.0, 0.0, -1.464], [-2.234, -4.468, 0.0], [-6.702, -4.468, 0.0], [-6.702, 0.0, 0.0], [-2.234, 0.0, 0.0], [-11.169, -6.702, 1.724], [-6.702, -6.702, 1.724], [-6.702, -2.234, 1.724], [-2.234, -2.234, 1.724], [-8.936, -6.702, 3.447], [-4.468, -6.702, 3.447], [-4.468, -2.234, 3.447], [-8.936, -2.234, 3.447], [-8.936, -4.468, 4.912], [-4.468, -4.468, 4.912], [-4.468, 0.0, 4.912], [0.0, 0.0, 4.912], [-2.234, -4.468, 6.376], [-6.702, -4.468, 6.376], [-6.702, 0.0, 6.376], [-2.234, 0.0, 6.376], [-11.079, -6.701, 8.219], [-6.97, -6.702, 8.121], [-6.717, -2.268, 8.043], [-2.252, -2.202, 8.036], [-4.454, -2.521, 9.721], [-8.929, -1.938, 9.72], [-4.577, -6.703, 9.754], [-8.923, -6.715, 10.153], [-5.776, -8.531, 11.471], [-5.777, -4.902, 11.474], [-5.839, -1.249, 11.54], [-10.299, -3.247, 11.539], [-8.367, -8.502, 12.104], [-8.368, -4.934, 12.111], [-3.906, -3.199, 12.285], [-8.376, -1.304, 12.289], [-3.934, -6.723, 12.361], [-6.538, -6.716, 13.222], [-10.883, -5.013, 13.211], [-10.881, -8.425, 13.218], [-2.052, -1.335, 13.202], [-6.519, -3.165, 13.201], [-9.136, -6.719, 13.871], [-4.728, -1.336, 14.063], [-9.2, -3.169, 14.066], [-4.788, -4.934, 14.089], [-4.792, -8.503, 14.088], [-3.049, -3.182, 14.953], [-7.523, -1.327, 14.956], [-12.037, -6.72, 14.987], [-7.512, -4.931, 15.003], [-7.513, -8.502, 14.997], [-5.601, -6.719, 15.897], [-10.027, -8.464, 15.852], [-1.119, -1.374, 15.856], [-5.583, -3.129, 15.853], [-10.026, -4.985, 15.854], [-8.321, -6.721, 16.776], [-12.83, -8.511, 16.792], [-3.874, -1.361, 16.732], [-8.35, -3.146, 16.747], [-3.893, -4.932, 16.796], [-11.145, -6.724, 17.672], [-6.645, -8.519, 17.684], [-6.666, -1.343, 17.644], [-2.183, -3.167, 17.642], [-6.644, -4.916, 17.685], [-4.747, -6.728, 18.564], [-9.201, -8.509, 18.511], [-9.208, -1.364, 18.54], [-4.728, -3.125, 18.526], [-9.195, -4.945, 18.528], [-7.485, -6.725, 19.441], [-11.978, -8.514, 19.441], [-3.023, -1.366, 19.402], [-7.512, -3.136, 19.405], [-3.045, -4.935, 19.418], [-10.285, -6.721, 20.336], [-5.79, -8.524, 20.386], [-5.822, -1.363, 20.333], [-10.267, -3.15, 20.332], [-5.796, -4.915, 20.344]]}, "structure_relaxed_in_r2scan": {"lattice_angstrom": [[-8.936, 0.0, 0.0], [-4.468, -8.936, 0.0], [3.044, 2.669, 39.294]], "species": ["Pt", "Pt", "Pt", "Pt", "Pt", "V", "V", "V", "V", "V", "Pt", "Pt", "Pt", "Pt", "Pt", "Pt", "Pt", "Pt", "Pt", "Pt", "Zn", "Zn", "Te", "Zn", "Zn", "Te", "Te", "Te", "Te", "Cd", "Cd", "Cd", "Cd", "Te", "Te", "Te", "Te", "Zn", "Zn", "Zn", "Zn", "Te", "Te", "Te", "Te", "Cd", "Cd", "Cd", "Cd", "Te", "Te", "Te", "Te", "Zn", "Zn", "Zn", "Zn", "Te", "Te", "Te", "Te", "Cd", "Cd", "Cd", "Cd", "Te", "Te", "Te", "Te", "Zn", "Zn", "Zn", "Zn", "Te", "Te", "Te", "Te", "Cd", "Cd", "Cd", "Cd", "Te", "Te", "Te", "Te", "Zn", "Zn", "Zn", "Zn", "Pt", "Pt", "Pt", "Pt", "Pt", "Pt", "Pt", "Pt", "Pt", "Pt", "V", "V", "V", "V", "V", "Pt", "Pt", "Pt", "Pt", "Pt", "Pt", "Pt", "Pt", "Pt", "Pt", "V", "V", "V", "V", "V", "Pt", "Pt", "Pt", "Pt", "Pt", "Pt", "Pt", "Pt", "Pt", "Pt", "V", "V", "V", "V", "V", "Pt", "Pt", "Pt", "Pt", "Pt"], "cartesian_positions_angstrom": [[-6.956, -2.249, -18.206], [-11.414, -7.623, -18.13], [-6.94, -5.786, -18.117], [-2.486, -4.036, -18.088], [-2.491, -0.455, -18.097], [-9.776, -2.243, -17.234], [-9.741, -5.845, -17.149], [-5.28, -7.574, -17.154], [-5.239, -4.029, -17.142], [-5.24, -0.455, -17.144], [-7.945, -4.003, -16.371], [-7.935, -0.478, -16.38], [-3.496, -5.837, -16.344], [-7.948, -7.588, -16.343], [-3.455, -2.238, -16.268], [-5.993, -2.239, -15.395], [-10.5, -7.602, -15.328], [-6.038, -5.808, -15.32], [-10.525, -4.119, -15.337], [-1.575, -0.363, -15.337], [-8.659, -5.83, -14.579], [-4.181, -7.589, -14.581], [-8.739, -2.236, -14.544], [-4.282, -0.426, -14.536], [-4.278, -4.053, -14.535], [-6.808, -4.724, -12.818], [-11.276, -8.68, -12.809], [-2.416, -0.035, -12.724], [-2.41, -4.434, -12.724], [-6.695, -2.231, -11.274], [-2.19, -2.232, -11.015], [-6.624, -6.765, -10.947], [-11.093, -6.641, -10.945], [-4.517, -2.236, -9.38], [-8.861, -2.236, -9.355], [-4.415, -6.708, -9.247], [-8.882, -6.695, -9.247], [-8.926, -4.438, -7.838], [-4.478, -4.433, -7.85], [-4.478, -0.037, -7.852], [0.009, -0.033, -7.839], [-2.234, -4.468, -6.376], [-6.702, -4.468, -6.376], [-6.702, 0.0, -6.376], [-2.234, 0.0, -6.376], [-11.169, -6.702, -4.653], [-6.702, -6.702, -4.653], [-6.702, -2.234, -4.653], [-2.234, -2.234, -4.653], [-8.936, -6.702, -2.929], [-4.468, -6.702, -2.929], [-4.468, -2.234, -2.929], [-8.936, -2.234, -2.929], [-8.936, -4.468, -1.464], [-4.468, -4.468, -1.464], [-4.468, 0.0, -1.464], [0.0, 0.0, -1.464], [-2.234, -4.468, 0.0], [-6.702, -4.468, 0.0], [-6.702, 0.0, 0.0], [-2.234, 0.0, 0.0], [-11.169, -6.702, 1.724], [-6.702, -6.702, 1.724], [-6.702, -2.234, 1.724], [-2.234, -2.234, 1.724], [-8.936, -6.702, 3.447], [-4.468, -6.702, 3.447], [-4.468, -2.234, 3.447], [-8.936, -2.234, 3.447], [-8.936, -4.468, 4.912], [-4.468, -4.468, 4.912], [-4.468, 0.0, 4.912], [0.0, 0.0, 4.912], [-2.234, -4.468, 6.376], [-6.702, -4.468, 6.376], [-6.702, 0.0, 6.376], [-2.234, 0.0, 6.376], [-11.025, -6.701, 8.228], [-6.916, -6.701, 8.149], [-6.719, -2.267, 8.052], [-2.255, -2.198, 8.054], [-4.455, -2.589, 9.729], [-8.923, -1.923, 9.738], [-4.503, -6.725, 9.812], [-8.866, -6.718, 10.15], [-5.811, -8.521, 11.487], [-5.807, -4.91, 11.484], [-5.842, -1.239, 11.535], [-10.319, -3.256, 11.539], [-8.365, -8.509, 12.133], [-8.365, -4.926, 12.126], [-3.895, -3.168, 12.303], [-8.361, -1.322, 12.302], [-3.891, -6.709, 12.388], [-6.528, -6.713, 13.233], [-10.856, -5.011, 13.239], [-10.862, -8.425, 13.241], [-2.022, -1.344, 13.218], [-6.487, -3.146, 13.214], [-9.127, -6.715, 13.875], [-4.704, -1.345, 14.044], [-9.182, -3.151, 14.045], [-4.792, -4.93, 14.1], [-4.794, -8.497, 14.106], [-3.061, -3.182, 14.946], [-7.542, -1.318, 14.941], [-12.069, -6.716, 14.963], [-7.509, -4.903, 14.992], [-7.501, -8.518, 14.995], [-5.63, -6.71, 15.9], [-10.033, -8.467, 15.847], [-1.13, -1.391, 15.865], [-5.591, -3.11, 15.859], [-10.034, -4.982, 15.852], [-8.325, -6.716, 16.738], [-12.865, -8.51, 16.781], [-3.891, -1.348, 16.735], [-8.37, -3.153, 16.741], [-3.92, -4.929, 16.781], [-11.175, -6.722, 17.648], [-6.663, -8.518, 17.671], [-6.693, -1.341, 17.629], [-2.21, -3.171, 17.63], [-6.665, -4.907, 17.671], [-4.772, -6.713, 18.535], [-9.226, -8.495, 18.466], [-9.23, -1.371, 18.52], [-4.75, -3.128, 18.507], [-9.215, -4.953, 18.496], [-7.511, -6.724, 19.421], [-12.024, -8.508, 19.403], [-3.059, -1.364, 19.388], [-7.552, -3.14, 19.394], [-3.084, -4.928, 19.404], [-10.335, -6.719, 20.291], [-5.832, -8.521, 20.327], [-5.868, -1.356, 20.287], [-10.307, -3.158, 20.292], [-5.841, -4.914, 20.316]]}}], "notes_on_the_results": {"notes": ["in cells 1, 2 and 3 the two interfaces together are rich in the semiconductor's anions, as the search could choose among a face's endings and add atoms; a real contact with fewer to draw on could have another barrier", "the search could add or remove atoms at the chemical potentials given, as if from a reservoir, and the interface energy includes what that gained; had the two crystals been their only source, with pure elements left over or the alloy's proportions shifted, the same cells would give 1.50 J/m², or less if those elements reacted in turn", "along (001) this ordered alloy is a stack of pure planes, and the search tried only three of each face's four endings, so which parent compound's layer meets the contact, and a surplus of up to a plane, may come from that limit or from only a slight preference"]}, "run_times": ["structure search with the learned potential PET-MAD, 8 runs (112 to 211 atoms): 445 to 1,594 s each on 16 vCPUs (AMD EPYC, Intel Xeon).", "r²SCAN relaxation in our DFT code, 3 runs (175 to 211 atoms): 218 to 569 s each on 60 vCPUs (AMD EPYC, Intel Xeon).", "r²SCAN single point in our DFT code (211 atoms): 711 s on 60 vCPUs (AMD EPYC).", "r²SCAN single point in our DFT code, 3 runs (139 to 184 atoms): 207 to 401 s each on 60 vCPUs (AMD EPYC, Intel Xeon).", "r²SCAN relaxation in our DFT code (139 atoms): 228 s on 16 vCPUs (AMD EPYC)."]}